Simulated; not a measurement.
{"formula": "YAuAl4", "space_group": "Cmcm", "property": "electric field gradients and quadrupole couplings", "method": {"name": "r²SCAN", "program": "dft", "known_error": "These runs use's own PAW data, which differ from the ground state's."}, "notes": ["The gradients are for atoms at rest. Vzz is the tensor's principal value of largest size. A coupling is the size of eQVzz/h, for the isotope's tabulated quadrupole moment Q (Stone, IAEA, INDC(NDS)-0833, 2021). A site's number counts its element's sites in the structure's order.", "Spin–orbit coupling is left out, which can move the gradients at and beside Au. In our tests it moved some heavy elements' by next to nothing, and Bi's in Bi₂Se₃ by over half."], "caution": "Some of these results are doubtful; see the notes after them.", "structure": {"cell": {"a": 4.185, "b": 15.737, "c": 6.826}, "sites": [["Y", "4c", 0, 0.3872, 0.25], ["Au", "4c", 0, 0.7313, 0.25], ["Al", "4a", 0, 0, 0], ["Al", "4c", 0, 0.571, 0.25], ["Al", "8f", 0, 0.1758, 0.0538]], "relaxed_in": "r²SCAN", "starting_structure": "a calculated one from the Alexandria database"}, "values": {"sites": {"Y": {"Vzz_1e21_V_per_m2": 4.56, "asymmetry": 0.2}, "Au": {"Vzz_1e21_V_per_m2": 7.18, "asymmetry": 0.17, "Vzz_axis": "along c", "isotope": "197Au", "quadrupole_coupling_size_MHz": 95.0, "highest_NQR_line_MHz": 47.7}, "Al1": {"Vzz_1e21_V_per_m2": -2.0, "asymmetry": 0.98, "isotope": "27Al", "quadrupole_coupling_size_MHz": 7.09, "highest_NQR_line_MHz": 1.88}, "Al2": {"Vzz_1e21_V_per_m2": -2.68, "asymmetry": 0.07, "isotope": "27Al", "quadrupole_coupling_size_MHz": 9.5, "highest_NQR_line_MHz": 2.85}, "Al3": {"Vzz_1e21_V_per_m2": -1.49, "asymmetry": 0.64, "isotope": "27Al", "quadrupole_coupling_size_MHz": 5.27, "highest_NQR_line_MHz": 1.48}}}, "ground_state": {"method": "r²SCAN", "program": "dft", "energy_above_hull_meV_per_atom": 72, "magnetic_order": "none"}, "notes_on_the_results": {"notes": ["At Au, a coarser mesh of k-points changes the gradient by 6%.", "By Löwdin's projections in the DFT code, Au's d orbitals hold 9.50 electrons, and dxy + dx²−y² − (dxz + dyz)/2 − dz² is −0.01, with z along the axis of Vzz. These counts move charge from anions to cations, so they compare only between sites with like neighbours, and to about 0.03 electron. A positive imbalance makes Vzz more positive, but uneven p orbitals, which aren't counted, often outweigh it.", "The gradient at Au is less sure than the known error says. Those of linear gold(I) were 11 to 38% too small, and those of square-planar gold(III) up to 1.9 mm/s off, most of all where the measured one is near zero.", "At Y, Al1, Al2 and Al3, a coarser mesh of k-points may change the gradient by up to a quarter, or by 0.04 × 10²¹ V/m² where it is small.", "Where the asymmetry is near 1, Vzz's sign and axis say little."]}, "run_times": {"this_property": ["r²SCAN single point with electric field gradients (12 atoms, 800 k-points): 79 s on 4 vCPUs (Intel Xeon).", "r²SCAN single point with electric field gradients on a coarser k-mesh as a check (12 atoms, 384 k-points): 30 s on 4 vCPUs (Intel Xeon).", "r²SCAN single point (12 atoms, 384 k-points): 19 s on 4 vCPUs (Intel Xeon).", "Together these used 8.5 vCPU-minutes."]}}